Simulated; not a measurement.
{"formula": "C10H16Cl2N2O4", "space_group": "P2_1/c", "property": "spin–orbit splittings at the band edges", "method": {"name": "r²SCAN with spin–orbit coupling", "program": "dft", "known_error": "In our tests on 11 semiconductors with no atom heavier than tellurium, r²SCAN's split-off energies were typically 5% under the measured ones (in Carrier and Wei, arXiv:cond-mat/0403409), while its gaps are usually too narrow, and its spin splittings have had only one test against measurement (Sakano et al., arXiv:1205.3005)."}, "notes": ["The bands, and so the gap, were made self-consistent with spin–orbit coupling, with no atom moved.", "The crystal has an inversion, which with time reversal keeps every level twofold, so no band's spins are split.", "Coordinates of k are in the reciprocal axes of the conventional cell."], "caution": "The crystal's structure or ground state is in some doubt; see the notes after the results.", "values": {"r²SCAN_gap_without_the_coupling_eV": 1.74, "r²SCAN_gap_with_the_coupling_eV": 1.74, "valence_top_at": "Γ", "conduction_bottom_at": "near k = (0.49, 0.17, 0.02)", "valence_spin_splitting_meV": 0, "valence_spin_splitting_coefficient_α_eV_Å": 0, "conduction_spin_splitting_meV": 0, "conduction_spin_splitting_coefficient_α_eV_Å": 0}, "structure": {"cell": {"a": 8.574, "b": 8.452, "c": 10.769, "beta": 123.82}, "sites": [["C", "4e", 0.0225, 0.1011, 0.4039], ["C", "4e", 0.1482, 0.5239, 0.1565], ["C", "4e", 0.1725, 0.0894, 0.5561], ["C", "4e", 0.252, 0.5906, 0.6139], ["C", "4e", 0.4145, 0.7048, 0.0582], ["H", "4e", 0.1146, 0.6407, 0.5328], ["H", "4e", 0.2413, 0.0374, 0.1193], ["H", "4e", 0.2833, 0.6499, 0.9713], ["H", "4e", 0.3093, 0.6434, 0.7232], ["H", "4e", 0.3255, 0.5788, 0.4601], ["H", "4e", 0.4668, 0.6512, 0.1663], ["H", "4e", 0.5096, 0.5707, 0.6403], ["H", "4e", 0.5183, 0.6944, 0.0302], ["O", "4e", 0.2888, 0.5394, 0.2884], ["O", "4e", 0.3225, 0.1623, 0.6152], ["N", "4e", 0.3802, 0.6249, 0.5661], ["Cl", "4e", 0.0515, 0.2283, 0.2913]], "relaxed_in": "r²SCAN+rVV10", "starting_structure": "a measured one from the Crystallography Open Database"}, "ground_state": {"method": "r²SCAN+rVV10", "program": "dft", "energy_above_hull_meV_per_atom": 262, "magnetic_order": "none"}, "notes_on_the_results": {"notes": ["Without the coupling, neither edge is a threefold level that lies clear of the other bands, so no split-off energy is given.", "The remaining notes are on the crystal's structure and ground state.", "Its volume ends 8% smaller and its cell's b ends 7% shorter than in the measured structure from which it began. The calculation leaves out thermal and zero-point expansion.", "In our tests on crystals of molecules, so narrow a gap in r²SCAN+rVV10 was typically 25 to 40% narrower than HSE06's, which may itself be too narrow."]}, "run_times": {"this_property": ["r²SCAN single point, 2 runs (68 atoms): 5 s (16 k-points) and 11 s (72 k-points) on 16 vCPUs (AMD EPYC).", "r²SCAN single point with band energies, 2 runs (68 atoms, 16 k-points): 11 s (bands at 47 k-points) and 14 s (bands at 22 k-points) on 16 vCPUs.", "r²SCAN+SOC single point with band energies (68 atoms, 16 k-points, with a search for the band edges over many further k-points): 2.6 min on 16 vCPUs (Intel Xeon).", "Together these used 52 vCPU-minutes."]}}